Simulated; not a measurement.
{"formula": "BaAg2SnS4", "space_group": "I222", "property": "an insulator's gap by self-consistent GW, the same whatever the starting functional", "method": {"name": "QSGW, starting from the crystal as relaxed in r²SCAN", "program": "VASP 6.6.1; our DFT code", "as_run": ["QSGW, by VASP on top of our DFT code's G₀W₀, on the structure that r²SCAN relaxed in our DFT code, without spin–orbit coupling or phonons. Starting from HSE06, the levels and orbitals are iterated in both G and the screening."], "by_quantity": ["band gap, least direct gap: QSGW"], "in_general": "Quasiparticle self-consistent GW iterates the levels and orbitals until they reproduce themselves, so it doesn't depend on the starting functional. Its screening lacks the attraction between electrons and holes and is too weak, so its gaps were 0.55 eV wider than measured ones on average over 154 crystals (Großmann and colleagues, 2025). Spin–orbit coupling and phonons, which both narrow gaps, are left out. Our DFT code calculates the first step and VASP the further cycles. Our own scripts extrapolate the first step in plane waves and k-points, add the cycles' change, corrected for their coarse mesh, and interpolate onto denser bands."}, "notes": ["QSGW, by VASP on top of our DFT code's G₀W₀, on the structure that r²SCAN relaxed in our DFT code, without spin–orbit coupling or phonons. Starting from HSE06, the levels and orbitals are iterated in both G and the screening."], "values": {"band_gap_by_QSGW_in_eV": 2.13, "least_direct_gap_by_QSGW_in_eV": 2.82}, "structure": {"cell": {"a": 6.862, "b": 7.232, "c": 8.188}, "sites": [["Ag", "4i", 0, 0, 0.3134], ["Ba", "2b", 0.5, 0, 0], ["Sn", "2d", 0, 0.5, 0], ["S", "8k", 0.2031, 0.3088, 0.1701]], "relaxed_in": "r²SCAN", "starting_structure": "a measured one from the Crystallography Open Database"}, "notes_on_the_results": {"notes": ["Band gap by QSGW: 2.13 eV, indirect, from the zone-boundary point k = (0, 0, 1) to Γ. The least direct gap is 2.82 eV, at the zone-boundary point k = (0, 0, 1). Here k is in the reciprocal axes of the conventional cell.", "Between the two edge states HSE06 gives a gap of 1.39 eV, one step of GW from it gives 1.78 and QSGW gives 2.13.", "Spin–orbit coupling changes r²SCAN's gap by under 0.02 eV, which isn't included."], "on_the_method": {"caveats": ["The numerical error is about ±0.09 eV, its largest part from the first step's extrapolations."], "uncertainty_of_the_calculation": {"band gap": "0.09 eV"}}}, "run_times": {"this_calculation": ["Our DFT code, G₀W₀@HSE06 quasiparticle energies with their ground state, 2 runs (8 atoms, 504 bands, 100 eV screening cutoff): 25 s (32 k-points) and 1.8 min (4×4×4 k-mesh) on 16 vCPUs (AMD EPYC).", "Our DFT code, G₀W₀@r²SCAN quasiparticle energies with their ground state, 3 runs (8 atoms, 4 k-points): from 6 s (504 bands, 100 eV screening cutoff) to 18 s (1,025 bands, 165 eV screening cutoff) on 4 vCPUs (AMD EPYC), summing to 34 s.", "Our DFT code, G₀W₀@r²SCAN quasiparticle energies with their ground state (8 atoms, 4 k-points, 1,981 bands, 260 eV screening cutoff): 14 s on 16 vCPUs (AMD EPYC).", "Our DFT code, r²SCAN single point with band energies (8 atoms, 5×5×5 k-mesh, bands at 11 k-points): 8 s on 4 vCPUs (AMD EPYC).", "Our DFT code, r²SCAN+SOC single point with band energies (8 atoms, 72 k-points, with a search for the band edges over many further k-points): 13 s on 16 vCPUs (AMD EPYC)."]}}